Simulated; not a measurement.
{"formula": "CuNi3Pd2Te8", "space_group": "R3m", "property": "Bader charges", "method": {"name": "r²SCAN, with Bader's analysis of the density", "program": "our DFT code", "known_error": "In our tests on over 100 crystals, our DFT code's and VASP's mean charges of an element differed by 0.01 e in the median, and by about 0.3 e at most, in perchlorates, where our DFT code's match a calculation with all the electrons."}, "notes": ["Sites are numbered by element in the order of the structure's list, and are given only where an element's atoms differ by 0.05 e or more.", "A Bader charge is not an oxidation state: in a salt it's usually smaller, and in an alloy it also counts how the atoms share the space.", "Our own script averages the atoms' charges, and gives any maximum of the density on a bond between two like atoms of a non-metal or metalloid to those atoms.", "Electrons between the atoms, as in an electride, count as an atom's unless the density has a maximum there.", "The values leave out spin–orbit coupling."], "caution": "The crystal's structure or ground state is in some doubt; see the notes after the results.", "structure": {"cell": {"a": 7.691, "c": 19.213}, "sites": [["Cu", "3a", 0, 0, 0], ["Ni", "9b", 0.1666, 0.8334, 0.2064], ["Pd", "3a", 0, 0, 0.373], ["Pd", "3a", 0, 0, 0.7456], ["Te", "3a", 0, 0, 0.1337], ["Te", "3a", 0, 0, 0.6096], ["Te", "9b", 0.1523, 0.8477, 0.4639], ["Te", "9b", 0.1778, 0.8222, 0.9496]], "relaxed_in": "r²SCAN", "starting_structure": "a calculated one from the Alexandria database"}, "values": {"mean_charges_e": {"Cu": 0.18, "Ni": 0.14, "Pd": -0.2, "Te": -0.02}, "charges_of_unlike_sites_e": {"Pd1": -0.16, "Pd2": -0.24, "Te1": -0.15, "Te2": 0.01, "Te3": 0.07, "Te4": -0.09}, "mean_basin_volumes_Å3": {"Cu": 17.2, "Ni": 12.5, "Pd": 21.0, "Te": 28.9}}, "ground_state": {"method": "r²SCAN", "program": "our DFT code", "energy_above_hull_meV_per_atom": 12, "magnetic_order": "ferrimagnetic", "kind_of_order_is_decided_in_this_method": false}, "notes_on_the_results": {"notes": ["The remaining notes are on the crystal's structure and ground state.", "The magnetic order is undecided, since the lowest states are too close to rank with confidence. DFT often gives a metal weak moments that the real one lacks, so this one's may not be real."]}, "run_times": {"this_property": ["Our DFT code, r²SCAN single point with Bader charges (14 atoms, 7×7×7 k-mesh, spin-polarised): 4.3 min on 16 vCPUs (AMD EPYC)."]}}